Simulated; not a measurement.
{"formula": "Sr3CaSn4O12", "space_group": "Pm", "property": "Seebeck coefficient against doping and temperature", "of": {"carriers": "electrons"}, "method": {"name": "Boltzmann equation at a constant relaxation time, on r²SCAN's bands with spin–orbit coupling", "program": "The DFT code and BoltzTraP2 26.3.1", "known_error": "In our only tests with gaps over 1 eV in r²SCAN, on three oxides and TiCoSb, whose gaps reach 2.2 eV, it fell short of all 14 measured coefficients, typically by a third. Our checks add no k-points between the lines that a note describes, so a value can occasionally be off by several times what they show, above all where many bands cross near an edge, as in a supercell."}, "notes": ["Each mass is that of one parabolic band with as many electrons and the same conductivity or Seebeck coefficient.", "The values without an axis are for grains of all orientations side by side. In so low a symmetry the axes are the conductivity's principal ones, which are found anew at each doping and temperature.", "While one sign of carrier conducts, the coefficient depends on how the relaxation time changes with energy, and not on its length. The second set of values has scattering in proportion to the density of states, which in doped crystals missed measurements by more, nearly always falling short, and sometimes had the wrong sign.", "The highest power factor is sought among the dopings of 10¹⁷ to 10²¹ per cm³ that give the coefficient the carriers' own sign, and leave the Fermi level within 0.5 eV of the gap.", "Doping only moves the Fermi level in the static crystal's bands, which is crude at 10²¹ per cm³. Phonon drag and polarons are left out, and whether the crystal can be so doped or so heated isn't calculated.", "The remaining notes are on the crystal's structure and ground state.", "The gap in r²SCAN is typically 20 to 30% too narrow, by our tests."], "values": {"net_doping_per_cm3": [1e+18, 1e+19, 1e+20, 1e+21], "seebeck_coefficient_microvolt_per_K": {"300 K": [-370, -182, -54, null], "600 K": [-460, -266, -101, null], "900 K": [-513, -317, -139, null]}, "seebeck_coefficient_with_scattering_by_density_of_states_microvolt_per_K": {"300 K": [-325, null, -34, null], "600 K": [-413, -221, -68, null], "900 K": [-465, -270, -100, null]}, "seebeck_coefficient_by_axis_microvolt_per_K": {"best conducting": {"300 K": [-370, -182, -53, null], "600 K": [-459, -265, -101, null], "900 K": [-513, -317, -139, null]}, "second": {"300 K": [-369, -182, -54, null], "600 K": [-460, -265, -101, null], "900 K": [-513, -317, -139, null]}, "third": {"300 K": [-370, -183, -54, null], "600 K": [-460, -266, -102, null], "900 K": [-514, -318, -140, null]}}, "conductivity_over_relaxation_time_1e18_per_ohm_m_s": {"300 K": [0.073, 0.72, 6.9, null], "600 K": [0.071, 0.71, 6.8, null], "900 K": [0.069, 0.69, 6.7, null]}, "conductivity_over_relaxation_time_by_axis_1e18_per_ohm_m_s": {"best conducting": {"300 K": [0.08, 0.8, 7.6, null], "600 K": [0.078, 0.78, 7.5, null], "900 K": [0.076, 0.76, 7.3, null]}, "second": {"300 K": [0.071, 0.71, 6.7, null], "600 K": [0.07, 0.69, 6.7, null], "900 K": [0.068, 0.68, 6.5, null]}, "third": {"300 K": [0.067, 0.67, 6.4, null], "600 K": [0.066, 0.65, 6.3, null], "900 K": [0.064, 0.64, 6.2, null]}}, "fermi_level_above_the_conduction_band_bottom_eV": {"300 K": [-0.04, 0.03, 0.2, null], "600 K": [-0.15, -0.02, 0.19, null], "900 K": [-0.27, -0.08, 0.17, null]}, "conductivity_mass_in_electron_masses": {"300 K": [0.39, 0.39, 0.41, null], "600 K": [0.4, 0.4, 0.41, null], "900 K": [0.41, 0.41, 0.42, null]}, "seebeck_mass_in_electron_masses": {"300 K": [0.38, 0.38, 0.39, null], "600 K": [0.38, 0.39, 0.39, null], "900 K": [0.39, 0.39, 0.39, null]}, "highest_power_factor_over_relaxation_time_1e10_W_per_m_K2_s": {"300 K": 2.6, "600 K": 7.2, "900 K": 13}, "doping_at_that_power_factor_per_cm3": {"300 K": 2e+19, "600 K": 6e+19, "900 K": 1e+20}, "seebeck_coefficient_at_that_power_factor_microvolt_per_K": {"300 K": -134, "600 K": -133, "900 K": -134}, "gap_of_these_bands_eV": 2.77}, "structure": {"cell": {"a": 5.672, "b": 8.047, "c": 5.721, "beta": 89.93}, "sites": [["Sr", "1a", 0, 0, 0], ["Sr", "1a", 0.4836, 0, 0.4932], ["Sr", "1b", 0.4975, 0.5, 0.5594], ["Ca", "1b", 0.9841, 0.5, 0.0738], ["Sn", "2c", 0.4922, 0.2523, 0.0279], ["Sn", "2c", 0.993, 0.2517, 0.5307], ["O", "1a", 0.5627, 0, 0.0372], ["O", "1a", 0.9206, 0, 0.5507], ["O", "1b", 0.0632, 0.5, 0.4916], ["O", "1b", 0.4007, 0.5, 0.0158], ["O", "2c", 0.2069, 0.2113, 0.244], ["O", "2c", 0.2836, 0.2151, 0.7393], ["O", "2c", 0.708, 0.288, 0.3127], ["O", "2c", 0.787, 0.299, 0.8224]], "relaxed_in": "r²SCAN", "starting_structure": "a calculated one from the Materials Project"}, "ground_state": {"method": "r²SCAN", "program": "dft", "energy_above_hull_meV_per_atom": 8, "magnetic_order": "none"}, "notes_on_the_results": {"notes": ["The bands have a gap of 2.77 eV, against a gap of 2.76 eV without spin–orbit coupling.", "Within 0.3 eV of their bottom, the conduction bands have minima at Γ (one valley).", "The sums count the calculated bands' states within 1.2 eV of the band edges, with BoltzTraP2's limit on the Fermi function's argument (fd._FD_XMAX) set to 60. For the second set, our script finds the mean squared velocity at each energy in bins of 0.005 meV, on up to eight randomly shifted k-meshes.", "BoltzTraP2 interpolated the bands from 590 k-points that symmetry leaves distinct, and misses further points near the edges by about 1 meV. The crystal's lattice planes lie up to 8.0 Å apart, so each k-point near a band edge was put on a line of 12 across the zone, at right angles to those planes. As a check, the sums were repeated with lines of half as many, and with a Fourier series that is smoother from one line to the next, each time with other random shifts. That changes the given tables of Seebeck coefficients and conductivities by 5% or less, with a coefficient's size taken as at least 86 μV/K and at most 500. Any that it changes by over 5%, or doesn't give, is null, as is an axis's coefficient wherever its conductivity is. So is any mass or power factor that rests on one, or itself changes by over 10%, or whose best doping isn't settled.", "A Seebeck coefficient is also null where the Fermi level would lie over 0.5 eV beyond the gap, which wasn't calculated."]}, "run_times": {"this_property": ["r²SCAN+SOC single point with band energies, 3 runs (20 atoms, 36 k-points): from 43 s (bands at 52 k-points) to 88 s (bands at 130 k-points) on 16 vCPUs, summing to 3.2 min.", "r²SCAN+SOC single point with band energies, 2 runs (20 atoms, 36 k-points, bands at 202 k-points): 2.5 to 6.3 min each on 16 vCPUs (Intel Xeon).", "BoltzTraP2, band interpolation and Boltzmann transport, 3 runs (20 atoms, 38 bands): from 49 s to 57 s (both of those: 590 irreducible k-points) on 4 vCPUs (AMD EPYC), summing to 2.6 min.", "BoltzTraP2, band interpolation and search for valleys (20 atoms, 38 bands, 192 irreducible k-points): 3 s on 4 vCPUs (AMD EPYC).", "Together these used 3.4 vCPU-hours."]}}